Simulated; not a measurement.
{"formula": "Ti7Co3", "space_group": "P6_3mc", "property": "relaxed structure and formation energy", "method": {"name": "r²SCAN", "program": "dft", "known_error": "On alloys and other crystals with few anions or none in our tests, it missed measured formation enthalpies by 0.05 eV per atom and volumes by 1.5% on average. Its competing phases and elements may have used any of our builds. Put on one zero, their energies agreed within 0.13 meV per atom in nine of ten, but about one magnetic run in fifty ended in another state."}, "notes": ["A learned potential took the relaxation's first steps, and DFT finished it. No distortion of lower symmetry was looked for, except any that an order of spins or orbitals brings, so the crystal may be unstable against one.", "The hull is built from a list of measured and predicted phases of these elements, in the same method. Most of those were relaxed by a learned potential and then loosely by DFT, which in a few left the potential's cell as it was.", "In our tests the cohesive energies of 22 transition metals missed by 0.4 eV per atom on average, and a compound carries its elements' errors in proportion.", "The states at the Fermi level are averaged over about 0.1 eV.", "A label such as Ti1 counts that element's sites, in the structure's order.", "The formation energy is relative to ω-Ti (lower in r²SCAN than its usual form) and ferromagnetic fcc Co (lower in r²SCAN than its usual form).", "Our list of phases has no other structure of this formula, so none was compared.", "r²SCAN puts the magnetic metals Cr, Fe and Co too low in energy beside many of their compounds, so one that has been made can seem unstable, most of all where that element is among its competing phases. In our tests, the formation energies of CoSb, Co₂P, Zr₂Co, HfCo₂, FeGe, FeSi and Cr₃Si lay about 0.1 to 0.2 eV per atom above measured ones, but those of Pt's alloys with Cr or Fe (CrPt₃, FePt, FePt₃ and Fe₃Pt) lay about as far below."], "values": {"formation_energy_eV_per_atom": -0.13, "energy_above_hull_meV_per_atom": 115, "cohesive_energy_eV_per_atom": 4.83, "band_gap_eV": 0.0, "states_at_fermi_level_per_eV_per_atom": 0.97, "unenhanced_sommerfeld_coefficient_mJ_per_K2_per_mol_of_atoms": 2.3, "density_g_per_cm3": 5.6, "volume_Å3_per_atom": 15.18, "magnetic_order": "none", "dimensions_of_bonding": 3, "is_polar": true, "nearest_neighbours_Å": {"Ti–Co": 2.36}, "neighbours": {"Ti1": "3 Co at 2.43 Å and 9 Ti (3 at 2.88, 3 at 3.03 and 3 at 3.13 Å)", "Ti2": "4 Co (2 at 2.42, 1 at 2.50 and 1 at 2.99 Å) and 11 Ti at 2.94 to 3.24 Å", "Ti3": "4 Co (2 at 2.36 and 2 at 2.86 Å, the nearest two 96° apart) and 11 Ti at 2.81 to 3.27 Å", "Co": "9 Ti (6 at 2.36 to 2.50 and 3 at 2.86 to 2.99 Å)"}, "shortest_distances_of_other_pairs_Å": {"Co–Co": 3.5}, "lowest_mixture_of_other_formulas": [{"formula": "TiCo", "space_group": "Pm-3m", "share_of_atoms": 0.6, "formation_energy_eV_per_atom": -0.408, "structure_is_from": "the Materials Project"}, {"formula": "Ti", "share_of_atoms": 0.4}], "energy_above_that_mixture_meV_per_atom": 115}, "structure": {"cell": {"a": 8.195, "c": 5.221}, "sites": [["Ti", "2b", "1/3", "2/3", 0], ["Ti", "6c", 0.1317, 0.8683, 0.1906], ["Ti", "6c", 0.4637, 0.5363, 0.4835], ["Co", "6c", 0.1911, 0.8089, 0.7395]], "relaxed_in": "r²SCAN", "before_relaxation": {"source": "a calculated one from the Alexandria database", "space_group": "P6_3mc", "cell": {"a": 8.242, "c": 5.214}, "sites": [["Ti", "2b", "1/3", "2/3", 0], ["Ti", "6c", 0.1314, 0.8686, 0.187], ["Ti", "6c", 0.4635, 0.5365, 0.4771], ["Co", "6c", 0.191, 0.809, 0.7363]]}}, "notes_on_the_results": {"notes": ["The relaxed crystal is itself among the listed phases, one from Alexandria.", "No lower state came from starting with parallel or opposed spins."]}, "run_times": {"relaxation_and_ground_state": ["The learned potential PET-OMat, first guess at the structure, which DFT may not use (20 atoms): 11 s on 4 vCPUs (Intel Xeon).", "r²SCAN single point, 3 runs (20 atoms): from 58 s (200 k-points, light settings) to 90 s (45 k-points, spin-polarised) on 4 vCPUs (Intel Xeon), summing to 3.7 min.", "r²SCAN single point, 15 runs: from 22 s (20 atoms, 200 k-points, spin-polarised, light settings) to 4.0 min (40 atoms, 144 k-points, spin-polarised, light settings) on 16 vCPUs (Intel Xeon), summing to 16 min.", "r²SCAN relaxation (20 atoms, 175 k-points, 7 steps): 37 s on 16 vCPUs (Intel Xeon).", "r²SCAN single point with band energies (20 atoms, 200 k-points, bands at 88 k-points): 41 s on 16 vCPUs (Intel Xeon).", "Together these used 4.9 vCPU-hours."]}}